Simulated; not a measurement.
{"formula": "Er10Ru10C19", "space_group": "Cm", "property": "Bader charges", "method": {"name": "r²SCAN, with Bader's analysis of the density", "program": "our DFT code", "known_error": "In our tests on ten compounds of lanthanides with 4f in the core, our DFT code's charge on the lanthanide was 0.03 to 0.08 e higher than VASP's, and no other element's differed by more."}, "notes": ["Sites are numbered by element in the order of the structure's list, and are given only where an element's atoms differ by 0.05 e or more.", "A Bader charge is not an oxidation state: in a salt it's usually smaller, and in an alloy it also counts how the atoms share the space.", "Our own script averages the atoms' charges, and gives any maximum of the density on a bond between two like atoms of a non-metal or metalloid to those atoms.", "Electrons between the atoms, as in an electride, count as an atom's unless the density has a maximum there.", "The remaining notes are on the crystal's structure and ground state.", "Er is calculated as trivalent, with its 4f electrons held in the core, so their moment and levels are left out. Its PAW file is pslibrary's, regenerated with an added f projector that was set by agreement with VASP."], "values": {"mean_charges_e": {"Er": 1.77, "Ru": -0.03, "C": -0.91}, "charges_of_unlike_sites_e": {"Er1": 1.8, "Er2": 1.74, "Er3": 1.79, "Er4": 1.79, "Er5": 1.77, "Er6": 1.85, "Er7": 1.77, "Er8": 1.71, "Er9": 1.71, "Er10": 1.74, "Ru1": -0.11, "Ru2": 0.01, "Ru3": 0.04, "Ru4": 0.04, "Ru5": -0.12, "C1": -0.96, "C2": -0.93, "C3": -0.94, "C4": -0.92, "C5": -0.93, "C6": -0.94, "C7": -0.76, "C8": -0.91, "C9": -0.94, "C10": -0.94}, "mean_basin_volumes_Å3": {"Er": 13.4, "Ru": 16.1, "C": 10.1}}, "structure": {"cell": {"a": 14.576, "b": 7.187, "c": 9.984, "beta": 111.42}, "sites": [["Er", "2a", 0, 0, 0], ["Er", "2a", 0.017, 0, 0.3915], ["Er", "2a", 0.143, 0, 0.7756], ["Er", "2a", 0.2552, 0, 0.225], ["Er", "2a", 0.3231, 0, 0.6229], ["Er", "2a", 0.4782, 0, 0.9999], ["Er", "2a", 0.5113, 0, 0.3753], ["Er", "2a", 0.6269, 0, 0.7497], ["Er", "2a", 0.7517, 0, 0.2495], ["Er", "2a", 0.8226, 0, 0.6107], ["Ru", "4b", 0.177, 0.2421, 0.4063], ["Ru", "4b", 0.1782, 0.2836, 1.0001], ["Ru", "4b", 0.3108, 0.2878, 0.854], ["Ru", "4b", 0.3839, 0.2875, 0.1462], ["Ru", "4b", 0.4735, 0.2525, 0.5942], ["C", "2a", 0.7887, 0, 0], ["C", "4b", 0.0358, 0.2501, 0.8349], ["C", "4b", 0.0391, 0.2473, 0.2069], ["C", "4b", 0.1085, 0.2473, 0.5667], ["C", "4b", 0.1184, 0.2498, 0.1651], ["C", "4b", 0.2072, 0.2524, 0.6418], ["C", "4b", 0.2909, 0.1027, 1.0001], ["C", "4b", 0.3251, 0.24, 0.4332], ["C", "4b", 0.3863, 0.251, 0.3584], ["C", "4b", 0.4355, 0.2523, 0.7933]], "relaxed_in": "r²SCAN", "starting_structure": "a measured one from the Crystallography Open Database"}, "ground_state": {"method": "r²SCAN", "program": "our DFT code", "energy_above_hull_meV_per_atom": 0, "magnetic_order_without_4f_moments": "none"}, "run_times": {"this_property": ["Our DFT code, r²SCAN single point with Bader charges (39 atoms, 200 k-points): 2.2 min on 16 vCPUs (AMD EPYC)."]}}